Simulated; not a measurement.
{"title": "Neutral ligand's displacement, on hydroxylated α-Al₂O₃(0001), with 15.3 bridging OH per nm²: a surface O displaces CO from Ni(CO)₄", "sort": "neutral ligand's displacement", "process": "Steps of this sort occur in a precursor's half-cycle of atomic layer deposition. These molecules and this surface are one of many combinations that were calculated for comparison, and need not be a working process.", "equation": "Ni(CO)₄ → Ni(CO)₃* + CO", "notation": "A star marks what is bound to the surface. CO is carbonyl.", "surface": "hydroxylated α-Al₂O₃(0001), with 15.3 bridging OH per nm²", "molecules": ["Ni(CO)₄, tetracarbonylnickel", "CO, carbon monoxide"], "series": [{"series": "on several surfaces: a surface X displaces CO from Ni(CO)₄", "what_changes": "the surface", "here": "hydroxylated α-Al₂O₃(0001), with 15.3 bridging OH per nm²"}], "method": {"slab": "The slab was cut from the bulk crystal, with 4 Al–O₃–Al layers, of which the lowest is held. Each outer Al was replaced by three H. Its back is bare and relaxed. The cell has r²SCAN+rVV10's own lattice constants. For this record DFT relaxed all but the 35 held atoms of the slab's 154 (Al₄₉H₂₁O₈₄), in a periodic cell of 12.58 by 12.58 Å at 120° (1.37 nm²) that is 25 Å high.", "dft": "Plane-wave PAW DFT in our DFT code, with a cutoff of 540 eV (around which the plane waves fade out), the Γ point alone, Gaussian smearing of 0.01 eV and a dipole correction. Each gas is one molecule in a box, at the same cutoff. Structures were converged on r²SCAN+rVV10's own forces, to 0.03 eV/Å unless a doubt says otherwise, by our optimiser, in which a learned potential only chooses the next point. Each energy is then a single point with a search for lower electronic states, magnetic ones included. The values in HSE06-D3(BJ), rev-vdW-DF2, RPBE and ωB97M-V are such single points on r²SCAN+rVV10's structures, and not those methods' own minima or saddles. RPBE has no dispersion term, so can put a state that dispersion binds, as it does a large adsorbed molecule, far too high.", "search": "Paths were searched with the potential PET-MAD (PET-MAD-S 1.6, learned from r²SCAN without spin), with D3(BJ) added. From 6 choices of reacting atoms it relaxed 224 poses with the bonds half made, tried to climb from 33 of them to saddles, and drove the bonds from 20 other starts, and found 11 paths, repeats included. A second learned potential made 146 further searches for saddles and relaxed 200 poses of the adsorbed gas. 4 of the lowest paths were then tried in DFT. The record gives one that runs downhill from the gas if there is one, and otherwise the lowest, preferring those without side reactions. Each saddle has a negative curvature in DFT, and was followed down on both sides. A lower path, or another reaction altogether, may exist. Any barrier between the gas and the path's start wasn't searched for in DFT.", "zero_point_terms": "They are harmonic, from the vibrations of 13 atoms at and around the reacting bonds, with all the others held. Each is for r²SCAN+rVV10's own states, and needn't suit a method whose value is between others.", "warnings": "The optimiser's points go through the program's interface for dynamics, which can warn of a trajectory's energy whenever the search jumps to an unrelated structure. A real change of electronic state at a given structure shows against its single point, and is then listed as a doubt."}, "known_errors": ["This sort of step hasn't been checked against measurements. Where 17 of our saddles' energies from the gas were set against experiments, mostly for small molecules on silicon and metals, r²SCAN+rVV10 was off by 0.38 eV on average (70% of their mean size), and too low in 16. On the same structures the error was 0.30 eV (55%) in rev-vdW-DF2, 0.28 eV (51%) in RPBE.", "In 97 random steps of this kind, searched with one potential, a second search with twice the tries found a path more than 0.1 eV lower, or one with no barrier, in 16, where barriers averaged 0.9 eV. Three slower ones hadn't ended, and neither search can find a mechanism that wasn't among its routes.", "On our structures, mostly of non-metals, VASP's single points repeated 133 of r²SCAN+rVV10's barriers to 0.008 eV on average (1% of their mean size), and 159 reaction energies to 0.012 eV (1%). A finer k-mesh moved such values by under 0.01 eV on average (under 1%), and by 0.17 eV at most.", "Energies are electronic ones, extrapolated to no smearing, with no zero-point, thermal or entropy terms and no spin–orbit coupling. They hold for this slab and coverage, and the slab's size wasn't varied for this case."], "reacting_bonds": {"site_and_mechanism": "at an OH bonded to two Al", "bonds_to_form": ["Ni155–O128"], "bonds_to_break": ["Ni155–C158"]}, "outcome": "One saddle was found on the path.", "values": [{"quantity": "barrier", "definition": "The energy of the saddle less that of the path's start.", "eV": {"r²SCAN+rVV10": 1.13, "HSE06-D3(BJ)": 0.96, "rev-vdW-DF2": 1.04, "RPBE": 1.1, "ωB97M-V": 0.91}, "agreement": "The slab's 4 methods with dispersion span 0.22 eV, or 19% of r²SCAN+rVV10's value.", "zero_point_term_to_add_eV": {"r²SCAN+rVV10": -0.07}}, {"quantity": "saddle's energy from the gas", "definition": "The energy of the saddle less that of the reactants apart. It's negative where the saddle lies below the gas's level.", "eV": {"r²SCAN+rVV10": 0.65, "HSE06-D3(BJ)": 0.42, "rev-vdW-DF2": 0.67, "RPBE": 1.42, "ωB97M-V": 0.41}, "agreement": "The slab's 4 methods with dispersion agree on the sign, and span 0.26 eV, or 40% of r²SCAN+rVV10's value. RPBE, without dispersion, has the same sign as r²SCAN+rVV10.", "zero_point_term_to_add_eV": {"r²SCAN+rVV10": -0.06}}, {"quantity": "reverse barrier", "definition": "The energy of the saddle less that of the path's end.", "eV": {"r²SCAN+rVV10": 0.38, "HSE06-D3(BJ)": 0.32, "rev-vdW-DF2": 0.32, "RPBE": 0.25, "ωB97M-V": 0.31}, "agreement": "The slab's 4 methods with dispersion span 0.07 eV, or 18% of r²SCAN+rVV10's value.", "zero_point_term_to_add_eV": {"r²SCAN+rVV10": 0.0}}, {"quantity": "largest rise", "definition": "Each method's own largest rise from one state to a later one, between the reactants and the products, among the states that it calculated. In r²SCAN+rVV10 it's from the path's start to the saddle.", "eV": {"r²SCAN+rVV10": 1.13, "HSE06-D3(BJ)": 0.96, "rev-vdW-DF2": 1.04, "RPBE": 1.42, "ωB97M-V": 0.91}, "agreement": "The slab's 4 methods with dispersion span 0.22 eV, or 19% of r²SCAN+rVV10's value.", "zero_point_term_to_add_eV": {"r²SCAN+rVV10": -0.07}}, {"quantity": "adsorption energy", "definition": "The energy of the path's start less that of the reactants apart. It's negative where the gas binds, before it reacts. Only places near the reacting sites were searched.", "eV": {"r²SCAN+rVV10": -0.48, "HSE06-D3(BJ)": -0.54, "rev-vdW-DF2": -0.37, "RPBE": 0.31, "ωB97M-V": -0.5}, "agreement": "The slab's 4 methods with dispersion agree on the sign, and span 0.17 eV, or 35% of r²SCAN+rVV10's value. RPBE, without dispersion, has the opposite sign to r²SCAN+rVV10.", "zero_point_term_to_add_eV": {"r²SCAN+rVV10": 0.02}}, {"quantity": "reaction energy", "definition": "The energy of the products apart less that of the reactants apart. It's negative where the step releases energy. The surface after was relaxed from this path's end, and may not be in its lowest form.", "eV": {"r²SCAN+rVV10": 0.35, "HSE06-D3(BJ)": 0.18, "rev-vdW-DF2": 0.4, "RPBE": 1.11, "ωB97M-V": 0.17}, "agreement": "The slab's 4 methods with dispersion agree on the sign, and span 0.23 eV, or 66% of r²SCAN+rVV10's value. RPBE, without dispersion, has the same sign as r²SCAN+rVV10.", "zero_point_term_to_add_eV": {"r²SCAN+rVV10": -0.07}}, {"quantity": "reaction energy before anything leaves", "definition": "The energy of the path's end less that of the reactants apart.", "eV": {"r²SCAN+rVV10": 0.26, "HSE06-D3(BJ)": 0.1, "rev-vdW-DF2": 0.35, "RPBE": 1.16, "ωB97M-V": 0.1}, "agreement": "The slab's 4 methods with dispersion agree on the sign, and span 0.25 eV, or 96% of r²SCAN+rVV10's value. RPBE, without dispersion, has the same sign as r²SCAN+rVV10.", "zero_point_term_to_add_eV": {"r²SCAN+rVV10": -0.05}}, {"quantity": "desorption energy of what leaves", "definition": "The energy of the products apart less that of the path's end. It includes the surface's relaxation afterwards, and no barrier to it was searched for.", "eV": {"r²SCAN+rVV10": 0.08, "HSE06-D3(BJ)": 0.08, "rev-vdW-DF2": 0.05, "RPBE": -0.06, "ωB97M-V": 0.07}, "agreement": "The slab's 4 methods with dispersion agree on the sign, and span 0.03 eV. RPBE, without dispersion, has the opposite sign to r²SCAN+rVV10.", "zero_point_term_to_add_eV": {"r²SCAN+rVV10": -0.01}}], "rate_constants": {"about": "log₁₀ of rates in s⁻¹ over one saddle at one site, by harmonic transition-state theory. Each takes its method's energies, and r²SCAN+rVV10's quantum vibrations of the atoms that the zero-point terms cover, with those under 50 cm⁻¹ raised to that. The spread is that of the methods with dispersion. It isn't the whole error, since tunnelling, other paths, anharmonic motion and the other atoms' entropy are left out. None is given where a barrier is too low for the theory, or from a molecule that the method binds by under 3kT. They haven't been checked against measurements, and aren't rates of growth or etching.", "tables": [{"of": "From the gas over the saddle. It's for a free site and an ideal gas at 1 Torr, and holds while adsorbed molecules mostly desorb again. None is given where they would mostly fill the site.", "rates": [{"celsius": 100, "log10_per_second": {"r²SCAN+rVV10": -6.4, "HSE06-D3(BJ)": -3.4, "rev-vdW-DF2": -6.8, "RPBE": -16.9, "ωB97M-V": -3.3}, "spread_in_decades": 3.5}, {"celsius": 200, "log10_per_second": {"r²SCAN+rVV10": -4.5, "HSE06-D3(BJ)": -2.1, "rev-vdW-DF2": -4.8, "RPBE": -12.7, "ωB97M-V": -2.0}, "spread_in_decades": 2.8}, {"celsius": 300, "log10_per_second": {"r²SCAN+rVV10": -3.1, "HSE06-D3(BJ)": -1.2, "rev-vdW-DF2": -3.4, "RPBE": -9.9, "ωB97M-V": -1.1}, "spread_in_decades": 2.3}, {"celsius": 400, "log10_per_second": {"r²SCAN+rVV10": -2.2, "HSE06-D3(BJ)": -0.5, "rev-vdW-DF2": -2.4, "RPBE": -8.0, "ωB97M-V": -0.4}, "spread_in_decades": 2.0}]}, {"of": "From the path's start over the saddle. The molecule can desorb instead, so this doesn't rank gases by how readily they react.", "rates": [{"celsius": 100, "log10_per_second": {"r²SCAN+rVV10": -0.7, "HSE06-D3(BJ)": 1.6, "rev-vdW-DF2": 0.4, "RPBE": null, "ωB97M-V": 2.2}, "spread_in_decades": 2.9}, {"celsius": 200, "log10_per_second": {"r²SCAN+rVV10": 2.4, "HSE06-D3(BJ)": 4.2, "rev-vdW-DF2": 3.3, "RPBE": null, "ωB97M-V": 4.7}, "spread_in_decades": 2.3}, {"celsius": 300, "log10_per_second": {"r²SCAN+rVV10": 4.5, "HSE06-D3(BJ)": 6.0, "rev-vdW-DF2": 5.2, "RPBE": null, "ωB97M-V": 6.4}, "spread_in_decades": 1.9}, {"celsius": 400, "log10_per_second": {"r²SCAN+rVV10": 5.9, "HSE06-D3(BJ)": 7.2, "rev-vdW-DF2": 6.6, "RPBE": null, "ωB97M-V": 7.6}, "spread_in_decades": 1.7}]}]}, "notes": ["A separate search over sites and conformers found no product of this equation alone that lies more than 0.05 eV below this path's."], "states": {"about": "All of these are r²SCAN+rVV10's, unless a key names another method. An atom's number is its place in the cell, and a bonded neighbour is any atom within about 1.3 times the sum of the covalent radii, which at a saddle can be a mere contact. Energies count from the surface before the step, with any arriving gas far away. An imaginary wavenumber is from DFT's curvature along a direction that the optimiser's model gave, so its size is a lower limit. Stiff vibrations are the harmonic ones above 1300 cm⁻¹, of the atoms around the reacting bonds alone. A slab's gap and edges are those of the whole thin slab at its k-points, surface states and underside included, so they aren't the material's own. Where a molecule has no bound empty level, its LUMO is a state of its box. The dipole is the whole cell's, and is positive where its positive end is on top.", "in_order": [{"state": "the surface before the step", "is": "a minimum", "stiff_vibrations_per_cm": [3613], "bonded_neighbours_Å": {"O128": "H151 0.97, Al109 1.82, Al100 1.93"}, "bader_charges_e": {"O128": -1.5}, "gap_eV": {"r²SCAN+rVV10": 5.0, "HSE06-D3(BJ)": 5.69}, "band_edges_from_the_vacuum_eV": {"r²SCAN+rVV10": {"highest_filled": -5.57, "lowest_empty": -0.57}, "HSE06-D3(BJ)": {"highest_filled": -6.32, "lowest_empty": -0.63}}, "dipole_e_Å": 0.84}, {"state": "the arriving gas", "is": "a molecule of NiC₄O₄", "lengths_Å": {"Ni155–C158": 1.79}, "stiff_vibrations_per_cm": [2095, 2095, 2096, 2170], "bonded_neighbours_Å": {"Ni155": "C162 1.79, C158 1.79, C160 1.79, C156 1.79", "C158": "O159 1.14, Ni155 1.79"}, "bader_charges_e": {"Ni155": 0.61, "C158": 1.03}, "homo_lumo_gap_eV": {"r²SCAN+rVV10": 4.84, "HSE06-D3(BJ)": 5.98}}, {"state": "the path's start", "is": "a minimum", "energy_eV": -0.48, "lengths_Å": {"Ni155–O128": 3.92, "Ni155–C158": 1.79}, "stiff_vibrations_per_cm": [2089, 2091, 2102, 2169, 3597], "bonded_neighbours_Å": {"O128": "H151 0.97, Al109 1.82, Al100 1.93", "Ni155": "C158 1.79, C160 1.80, C162 1.80, C156 1.80", "C158": "O159 1.14, Ni155 1.79"}, "bader_charges_e": {"O128": -1.5, "Ni155": 0.6, "C158": 1.03, "sum over the atoms from the gas": 0.0}, "gap_eV": {"r²SCAN+rVV10": 3.45, "HSE06-D3(BJ)": 4.76}, "dipole_e_Å": 0.8}, {"state": "the saddle", "is": "a saddle", "energy_eV": 0.65, "lengths_Å": {"Ni155–O128": 2.79, "Ni155–C158": 2.57}, "angles_deg": {"C158–Ni155–O128": 164}, "imaginary_wavenumber_per_cm": 161, "stiff_vibrations_per_cm": [2054, 2061, 2109, 2147, 3564], "bonded_neighbours_Å": {"O128": "H151 0.98, Al109 1.83, Al100 1.96", "Ni155": "C160 1.78, C156 1.78, C162 1.79", "C158": "O159 1.13"}, "bader_charges_e": {"O128": -1.48, "Ni155": 0.61, "C158": 1.15}, "gap_eV": {"r²SCAN+rVV10": 2.46, "HSE06-D3(BJ)": 3.8}, "dipole_e_Å": 0.58}, {"state": "the path's end", "is": "a minimum", "energy_eV": 0.26, "lengths_Å": {"Ni155–O128": 2.12, "Ni155–C158": 3.61}, "stiff_vibrations_per_cm": [2030, 2035, 2109, 2186, 3487], "bonded_neighbours_Å": {"O128": "H151 0.98, Al109 1.86, Al100 2.02, Ni155 2.12", "Ni155": "C160 1.77, C162 1.77, C156 1.78, O128 2.12", "C158": "O159 1.13"}, "bader_charges_e": {"O128": -1.45, "Ni155": 0.65, "C158": 1.2}, "gap_eV": {"r²SCAN+rVV10": 3.34, "HSE06-D3(BJ)": 4.45}, "dipole_e_Å": 0.28}, {"state": "the surface after the step", "is": "a minimum", "lengths_Å": {"Ni155–O128": 2.12}, "stiff_vibrations_per_cm": [2028, 2035, 2110, 3486], "bonded_neighbours_Å": {"O128": "H151 0.98, Al109 1.86, Al100 2.02, Ni155 2.12", "Ni155": "C160 1.77, C162 1.77, C156 1.78, O128 2.12"}, "bader_charges_e": {"O128": -1.45, "Ni155": 0.65}, "gap_eV": {"r²SCAN+rVV10": 3.4, "HSE06-D3(BJ)": 4.52}, "band_edges_from_the_vacuum_eV": {"r²SCAN+rVV10": {"highest_filled": -5.99, "lowest_empty": -2.58}, "HSE06-D3(BJ)": {"highest_filled": -6.59, "lowest_empty": -2.07}}, "dipole_e_Å": 0.29}, {"state": "the leaving gas", "is": "a molecule of CO", "stiff_vibrations_per_cm": [2195], "bonded_neighbours_Å": {"C158": "O159 1.13"}, "bader_charges_e": {"C158": 1.21}, "homo_lumo_gap_eV": {"r²SCAN+rVV10": 7.82, "HSE06-D3(BJ)": 9.19}}]}, "structures": {"about": "Positions in Å of the reacting groups and the atoms that hold them, with the vacuum along +z. The slab is periodic in its plane, so two bonded atoms may be printed a cell apart. The minima and saddles are r²SCAN+rVV10's.", "the path's start": "Al100 1.80 5.19 11.38; Al109 3.57 3.13 11.72; O128 3.17 4.66 12.63; H151 3.93 5.26 12.63; Ni155 1.60 5.18 16.18; C156 1.20 3.50 15.68; O157 0.98 2.40 15.45; C158 1.58 5.21 17.97; O159 1.57 5.23 19.11; C160 3.29 5.54 15.65; O161 4.37 5.76 15.40; C162 0.44 6.45 15.63; O163 -0.27 7.29 15.39", "the saddle": "Al100 1.79 5.19 11.38; Al109 3.58 3.13 11.72; O128 3.17 4.66 12.65; H151 3.93 5.28 12.65; Ni155 2.50 4.62 15.36; C156 1.84 2.97 15.38; O157 1.42 1.91 15.50; C158 2.56 4.41 17.91; O159 3.24 3.66 18.41; C160 4.26 4.87 15.47; O161 5.39 5.00 15.57; C162 1.36 5.98 15.57; O163 0.63 6.82 15.83", "the path's end": "Al100 1.77 5.20 11.37; Al109 3.58 3.12 11.72; O128 3.21 4.67 12.69; H151 3.96 5.29 12.60; Ni155 3.07 4.62 14.80; C156 2.01 3.27 15.25; O157 1.37 2.42 15.67; C158 3.00 4.10 18.38; O159 3.71 3.24 18.48; C160 4.74 4.41 15.35; O161 5.78 4.30 15.80; C162 2.49 6.15 15.49; O163 2.18 7.05 16.13"}, "run_times": ["search for the step's paths with the learned potential PET-MAD and D3(BJ) (163 atoms): 6,291 s on 16 vCPUs (Intel Xeon).", "first guesses at the step's saddles with the learned potential PET-MAD and D3(BJ) (163 atoms): 460 s on 16 vCPUs (Intel Xeon).", "searches for saddles and their ends with a learned potential, and not DFT, 3 runs (163 atoms): 50 to 434 s each on one shared H100.", "turning groups about their bonds, with no energies: 4 s on 4 vCPUs (Intel Xeon).", "relaxations with a learned potential, and not DFT, 2 runs (161 to 163 atoms): 26 to 37 s each on one shared H100.", "checks of the proposed structures with the learned potential PET-MAD and D3(BJ), 2 runs (163 atoms): 40 to 289 s each on 8 vCPUs (AMD EPYC, Intel Xeon).", "r²SCAN+rVV10 relaxation in our DFT code, with the learned potential PET-MAD choosing the steps, 13 runs (154 to 163 atoms): 34 to 1,214 s each on 16 vCPUs (AMD EPYC, Intel Xeon).", "r²SCAN+rVV10 single point in our DFT code, with a search for lower electronic states, 12 runs (154 to 163 atoms): 48 to 345 s each on 16 vCPUs (AMD EPYC, AMD EPYC 9755, Intel Xeon, Intel Xeon 6975P-C).", "r²SCAN+rVV10 relaxation of a molecule in our DFT code, with the learned potential PET-MAD choosing the steps, 2 runs (2 to 9 atoms): 19 to 34 s each on 8 vCPUs (AMD EPYC).", "r²SCAN+rVV10 single point of a molecule in our DFT code, with a search for lower electronic states, 2 runs (2 to 9 atoms): 19 to 33 s each on 8 vCPUs (AMD EPYC, AMD EPYC 9755).", "r²SCAN+rVV10 search for saddles and their ends in our DFT code, with the learned potential PET-MAD choosing the steps (163 atoms): 2,363 s on 16 vCPUs (Intel Xeon).", "search for the lowest product with the learned potential PET-MAD and D3(BJ) (163 atoms): 491 s on 16 vCPUs (AMD EPYC).", "rev-vdW-DF2 single point of a molecule in our DFT code, with a search for lower electronic states, 2 runs (2 to 9 atoms): 36 to 54 s each on 8 vCPUs (Intel Xeon).", "RPBE single point of a molecule in our DFT code, with a search for lower electronic states, 2 runs (2 to 9 atoms): 12 to 23 s each on 8 vCPUs (AMD EPYC, Intel Xeon).", "HSE06-D3(BJ) single point of a molecule in our DFT code, with a search for lower electronic states (9 atoms): 9 s on one H100.", "ωB97M-V single point of a molecule in our DFT code, with a search for lower electronic states (9 atoms): 14 s on one H100.", "HSE06-D3(BJ) single point of a molecule in our DFT code, with a search for lower electronic states (2 atoms): 31 s on 8 vCPUs (Intel Xeon).", "ωB97M-V single point of a molecule in our DFT code, with a search for lower electronic states (2 atoms): 83 s on 8 vCPUs (Intel Xeon).", "rev-vdW-DF2 single point in our DFT code, with a search for lower electronic states (154 atoms): 30 s on 16 vCPUs (AMD EPYC).", "RPBE single point in our DFT code, with a search for lower electronic states (154 atoms): 27 s on 16 vCPUs (AMD EPYC).", "HSE06-D3(BJ) single point in our DFT code, with a search for lower electronic states (154 atoms): 18 s on one H100.", "ωB97M-V single point in our DFT code, with a search for lower electronic states (154 atoms): 21 s on one H200.", "rev-vdW-DF2 single points on 4 structures in our DFT code, with a search for lower electronic states (163 atoms): 194 s on 16 vCPUs (AMD EPYC).", "RPBE single points on 4 structures in our DFT code, with a search for lower electronic states (163 atoms): 143 s on 16 vCPUs (AMD EPYC).", "HSE06-D3(BJ) single points on 4 structures in our DFT code, with a search for lower electronic states (163 atoms): 59 s on one H100.", "ωB97M-V single points on 4 structures in our DFT code, with a search for lower electronic states (163 atoms): 134 s on one H100.", "r²SCAN+rVV10 force constants by finite differences in our DFT code, 5 runs (154 to 163 atoms): 453 to 1,467 s each on 16 vCPUs (AMD EPYC, Intel Xeon).", "r²SCAN+rVV10 force constants by finite differences in our DFT code, 2 runs (2 to 9 atoms): 110 to 457 s each on 8 vCPUs (Intel Xeon)."]}